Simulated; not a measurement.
{"formula": "Rb2KNiF6", "space_group": "I4/mmm", "property": "band gap", "method": {"name": "HSE06, without phonons or spin–orbit coupling", "program": "dft", "known_error": "In our tests on 44 magnetic insulators of 3d metals, HSE06 missed the measured gap, mostly an edge of absorption, by 0.7 eV on average, and was usually too wide."}, "notes": ["The least direct gap is taken within one spin.", "HSE06's band edges were sought on its k-mesh, at points where the ground state's bands lie at or near their edges, and where its own levels pointed to a narrower gap. So a place that symmetry doesn't fix is usually taken from those bands, and is only rough.", "Excitations within a partly filled d shell can absorb light far below this gap.", "Coordinates of k are in the reciprocal axes of the conventional cell.", "The remaining notes are on the crystal's structure and ground state.", "r²SCAN+U can choose the wrong magnetic order, or give one to a crystal that really has none.", "With a U, an order of the d orbitals can distort a crystal far more than it really does."], "caution": "The crystal's structure or ground state is in some doubt; see the notes after the results.", "structure": {"cell": {"a": 6.234, "c": 8.538}, "sites": [["Rb", "4d", 0, 0.5, 0.25], ["K", "2a", 0, 0, 0], ["Ni", "2b", 0, 0, 0.5], ["F", "4e", 0, 0, 0.2912], ["F", "8h", 0.2823, 0.2823, 0]], "relaxed_in": "r²SCAN+U (U = 2.4 eV on Ni)", "starting_structure": "a calculated one from the Materials Project"}, "values": {"band_gap_eV": 2.96, "gap_type": "indirect", "valence_top_at": "zone-boundary point k = (0.5, 0, 0.5)", "conduction_bottom_at": "zone-boundary point k = (0, 0, 1)", "least_direct_gap_eV": 3.09, "least_direct_gap_at": "near k = (0.6, 0, 0)", "sizes_of_the_largest_moments_within_atomic_spheres_μB": {"Ni": 0.83}}, "ground_state": {"method": "r²SCAN+U", "program": "dft", "energy_above_hull_meV_per_atom": 0, "band_gap_eV": 1.15, "magnetic_order": "ferromagnetic", "kind_of_order_is_decided_in_this_method": false}, "notes_on_the_results": {"notes": ["Both edges belong to the majority spin.", "The remaining notes are on the crystal's structure and ground state.", "The crystal's relaxation began in space group Fm-3m with 10 atoms in the primitive cell, and didn't keep that symmetry.", "The magnetic order is undecided, since the lowest states are too close to rank with confidence."]}, "run_times": {"this_property": ["HSE06 single point with band energies (10 atoms, 75 k-points, bands at 6 k-points, spin-polarised): 32 s on 16 vCPUs (AMD EPYC)."]}}